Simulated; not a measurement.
{"fragment": "Si2H6", "formula": "Si2H6", "covered_by": "N(CH3)2*, 5 in the cell, or 4.0 a nm²", "face": "tetragonal MoSi₂(112)", "about": "Part of a network of reactions for the thermal atomic layer deposition of MoSi2 on itself. The slab was cut from the crystal at rev-vdW-DF2's lattice (a = 3.215, c = 7.867 Å), and is 8.3 Å thick, with its lowest 57% of atoms held and Si outermost. In rev-vdW-DF2 it had the lowest surface energy of 19 endings of 9 low-index faces that aren't polar, each in its smallest cell, at chemical potentials midway between those of the film's equilibria with its two neighbouring solids. In rev-vdW-DF2's tests of this slab with Cl, CO and an adatom, a finer k-mesh than the energies' moved an energy of adsorption by up to 0.02 eV (1.8%), a wider cell (where the site was the same) by 0.03 eV (2.3%), and more held layers by 0.09 eV (7.4%), where the percentages are of those energies' mean size. Its outer atoms shift off their symmetric places, in patterns that lie within 0.02 eV a cell of one another. The film is taken to be this form of the crystal, though it may grow in another, or be amorphous.", "method": "Plane-wave PAW DFT in our DFT code. rev-vdW-DF2 made the structures and vibrations, from starts that learned potentials proposed, and r²SCAN+rVV10, optB88-vdW and RPBE are single points on those structures. optB88-vdW is close kin to rev-vdW-DF2, so their agreement shows little. RPBE has no dispersion, so it binds large fragments too weakly, to the slab and to each other. A star marks what is adsorbed. Energies are electronic, with no zero-point energy unless they say so. PET-MAD ran with D3 dispersion. The slab is Mo24Si60, with its lowest 48 atoms held, in a cell of 1.24 nm² by 30 Å, with a dipole correction. Its k-mesh is 2×2 shifted for structures and 3×3 for energies, which are extrapolated from a Gaussian smearing of 0.2 eV. Each energy had a search for lower electronic states. rev-vdW-DF2's also tested for a magnet, and the other methods have spin only where it found one. In a bond or a structure the slab's atoms are marked (s) and the layer's (l), and z is from the slab's highest atom under the layer alone. Atoms count as bonded within 1.22 times the sum of their covalent radii plus 0.1 Å, and hollows of different stacking aren't told apart. Wavenumbers are with the slab held still, so by the reduced mass the stretch of a bond to one of its atoms is too low, by up to about half where that atom is much the lighter. The layer is held still too, so the stretch of a heavy atom's bond to one of its light atoms can be several times too low. The layer's copies are spectators, and whatever the equation names is added to them. Every structure has that same count, which stay whole on the slab but are arranged anew, and its energy is taken against the layer alone, as its own search arranged it, which needn't be the lowest way. What is added can squeeze the spectators into the rest of a small cell, which can cost more than on a wide face at this coverage. Only a metal atom that is added, bare or in a complex, may bond to spectators, and not if one of its ligands is their like. Any other bond to one counts as another species, and so as another step. Whether such a layer would form, or last at a process's temperature, isn't tested here.", "the_layer_alone_in_rev-vdW-DF2": {"copies_by_their_bonds": {"N to 1 Si": 5}}, "known_errors": ["Against 9 binding energies of H, O and small molecules on Ru, Rh and Ir, derived from measurements, the mean absolute error was 0.33 eV (29% of the mean size) in rev-vdW-DF2, 0.49 (43%) in r²SCAN+rVV10, 0.33 (29%) in optB88-vdW and 0.29 (25%) in RPBE. In rev-vdW-DF2, all of them were too strong. RPBE's error is mostly that of NH₃ and two alkanes, which it binds too weakly or not at all. In rev-vdW-DF2, 7 differences between them of over 0.2 eV (0.61 on average) were 25% off, and 100% had the right sign. So rev-vdW-DF2 missed our pass mark (0.2 eV and 25%, with differences under 50% off and 85% right in sign). Trends between faces are barely tested. No measured case had a halogen, a precursor or a large ligand, or was on Mo or a compound.", "That check is of clean faces. Among spectators only two values were checked, water's binding among O on Ru and CO's barrier to burning among O on Rh (with 0.44 of a layer, against the measured 0.5), and the mean absolute error was 0.18 eV (20% of the mean size) in rev-vdW-DF2, 0.33 (37%) in r²SCAN+rVV10, 0.18 (21%) in optB88-vdW and 0.27 (30%) in RPBE. These are too few for a pass.", "A lower arrangement may exist. A fragment that is no step's reactant has seldom had such a start.", "Of 161 random states and tops on covered faces, a search twice as long from another seed found one lower by over 0.1 eV for 29 (18%), by 1.12 eV at most, and only a higher one for 25. It found one for 1 of the 2 that had none.", "In 14 random cases with no spin in the narrower cells, VASP's r²SCAN+rVV10 gave the saddles' heights over their two ends within 0.008 eV of this program's on average (1.0% of their mean size), and 0.04 eV at worst."], "search": "The learned potential PET-MAD relaxed 56 starts, and then 32 changes to the lowest. The starts brought the free molecule down onto the layer or into a hole in it, or took its poses from the clean face, so a lower form may lie behind a barrier. Another learned potential relaxed the lowest again. DFT relaxed 5 of the proposed structures.", "reaction": "Si2H6(g) → Si2H6*", "its_energy_eV": {"covered": {"rev-vdW-DF2": -0.34, "r²SCAN+rVV10": -0.35, "optB88-vdW": -0.46, "RPBE": 0.23, "range": "0.69 eV, 200% of their mean size (0.12 eV without RPBE)", "signs": "differ, but only by RPBE's"}, "clean": {"rev-vdW-DF2": -0.39, "r²SCAN+rVV10": -0.38, "optB88-vdW": -0.46, "RPBE": 0.21}}, "rise_from_the_clean_face_eV": {"rev-vdW-DF2": 0.05, "r²SCAN+rVV10": 0.02, "optB88-vdW": 0.0, "RPBE": 0.02, "range": "0.05 eV, of values near zero (0.05 eV without RPBE)", "signs": "too near zero to tell"}, "in_rev-vdW-DF2": {"bonded": "it lies clear of the slab", "bonded_on_the_clean_face": "no bond to the slab", "bonds_to_the_slab_Å": "none, and the nearest contact is 3.20 Å", "own_bonds_Å": {"Si1–H2": 1.49, "Si1–H3": 1.49, "Si1–H4": 1.49, "Si1–Si5": 2.35, "Si5–H6": 1.5, "Si5–H7": 1.49, "Si5–H8": 1.5}, "bader_charge_e": 0.0, "bader_charges_e": {"Si1": 1.93, "H2": -0.65, "H3": -0.65, "H4": -0.65, "Si5": 1.94, "H6": -0.64, "H7": -0.64, "H8": -0.64}, "work_function_eV": {"the_layer_alone": 3.76, "with_it": 3.82}, "wavenumbers_cm-1": "36 37 50 68 84 144 197 365 381 418 611 612 808 883 908 911 923 925 2119 2144 2148 2150 2157 2160", "to_the_nearest_spectators_Å": ["Si5–H(l) 3.12", "Si1–H(l) 3.14", "H8–H(l) 3.51"], "structure_Å": "Si1 0.00 0.00 5.73; H2 -0.61 -1.30 5.31; H3 -0.34 0.23 7.17; H4 1.48 -0.11 5.60; Si5 -0.81 1.77 4.42; H6 -0.46 1.58 2.98; H7 -0.23 3.06 4.89; H8 -2.30 1.86 4.54; H(l) -2.00 3.60 2.19; H(l) 0.61 -0.76 2.75; H(l) -5.49 1.17 3.26"}, "run_times": ["a search for a fragment's layers with the learned potential PET-MAD (165 atoms): 3,953 s on 16 vCPUs (AMD EPYC).", "anneals by molecular dynamics, and relaxations with a learned potential, and not DFT (129 atoms): 100 s on one shared H100.", "relaxations with a learned potential, and not DFT, 2 runs (129 to 137 atoms): 2 s each on one shared H100.", "rev-vdW-DF2 relaxation of a slab in our DFT code, 9 runs (129 to 137 atoms): 160 to 364 s each on 16 vCPUs (AMD EPYC).", "rev-vdW-DF2 single point on a slab in our DFT code, with a search for lower electronic states, 4 runs (129 to 137 atoms): 21 to 335 s each on 16 vCPUs (AMD EPYC).", "a search for a fragment's poses with the learned potential PET-MAD (92 atoms): 175 s on 16 vCPUs (AMD EPYC).", "a search for a fragment's poses among spectators with the learned potential PET-MAD (137 atoms): 919 s on 16 vCPUs (Intel Xeon).", "r²SCAN+rVV10 single point on a slab in our DFT code, with a search for lower electronic states, 2 runs (129 to 137 atoms): 206 to 473 s each on 16 vCPUs (Intel Xeon).", "optB88-vdW single point on a slab in our DFT code, with a search for lower electronic states, 2 runs (129 to 137 atoms): 72 to 170 s each on 16 vCPUs (AMD EPYC, Intel Xeon).", "RPBE single point on a slab in our DFT code, with a search for lower electronic states, 2 runs (129 to 137 atoms): 30 to 71 s each on 16 vCPUs (AMD EPYC, Intel Xeon).", "rev-vdW-DF2 force constants of an adsorbate by finite differences in our DFT code, 2 runs (137 atoms): 314 to 641 s each on 16 vCPUs (AMD EPYC, Intel Xeon)."]}